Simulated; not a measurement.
{"formula": "Sr2Ru2O7", "space_group": "Fd-3m", "property": "orbital make-up of the electronic states", "method": {"name": "r²SCAN, with Löwdin's projections of the states", "program": "our DFT code", "known_error": "In our tests on 61 crystals, our DFT code and VASP agreed within 0.05 eV on a centre and 1 point on a share nine times in ten, but another choice of orbitals often changes a share by 10 to 60% of itself, and typically moves a centre by 0.1 eV, or by 0.3 for an early metal's d and 0.7 for a metal's p."}, "notes": ["Our DFT code projects the states on free atoms' orbitals, made orthogonal by Löwdin's method, and our own script averages over energy, so counts and shares are approximate.", "A shell's centre is the mean energy of the middle 80% of its filled states, over all its element's atoms, and its marks are the means around their 10% and 90% points. Its count includes its share of the bonds, so a formally empty shell has one too.", "What a shell has below the lowest energy that is counted, as in the 2s bands of N, O and F, is left out, so its count can be short.", "Energies are from the Fermi level, and states are counted down to −12 eV. A shell may have gaps between its marks, so its centre is a mean and needn't be a level. Weight in a distant band can pull a mark far out, and the centre too.", "Densities of states are of both spins, and are converged to about 5%, except beside narrow peaks and in dips. Those at the Fermi level are averaged over about 0.1 eV, so beside a steep edge they take in its tail.", "The rest of the states lies in shells that aren't named, such as most elements' outer s, or in no orbital, as between the atoms. Most metals' empty p shells aren't projected on, so their neighbours' counts and shares take in part of that weight.", "The empty d shell of Sr is projected on for the shares, and not for the counts.", "The d shell of Sr is wide enough to take in part of the neighbours' states, so its weight at the Fermi level can be too high.", "The remaining notes are on the crystal's structure and ground state.", "Without a U, r²SCAN can turn an insulating oxide or halide with moments into a metal.", "r²SCAN can give a metal moments that are too large, or that the real one lacks, and can choose the wrong order."], "caution": "The crystal's structure or ground state is in some doubt; see the notes after the results.", "structure": {"origin_choice": 2, "cell": {"a": 10.439}, "sites": [["Sr", "16c", 0, 0, 0], ["Ru", "16d", 0.5, 0.5, 0.5], ["O", "8a", 0.125, 0.125, 0.125], ["O", "48f", 0.4354, 0.125, 0.125]], "relaxed_in": "r²SCAN", "starting_structure": "a calculated one from the Alexandria database"}, "values": {"filled_shells": {"Ru 4d": {"electrons_per_atom": 5.6, "centre_eV": -4.54, "lower_mark_eV": -7.1, "upper_mark_eV": -0.9}, "O 2p": {"electrons_per_atom": 4.9, "centre_eV": -3.21, "lower_mark_eV": -6.4, "upper_mark_eV": -0.8}}, "states_at_the_fermi_level_per_eV_per_atom": 0.22, "mean_states_per_eV_per_atom_in_ranges_from_the_fermi_level": {"−1.5 to 0 eV": 0.59, "−0.3 to 0 eV": 0.33, "0 to 0.3 eV": 0.18, "0 to 1.5 eV": 0.34}, "shares_at_the_fermi_level_percent": {"O 2p": 64, "Ru 4d": 27, "Sr 4d": 4, "the rest": 6}, "states_at_the_fermi_level_per_eV_per_atom_of_its_element": {"Sr 4d": 0.053, "Ru 4d": 0.33, "O 2p": 0.22}}, "ground_state": {"method": "r²SCAN", "program": "our DFT code", "energy_above_hull_meV_per_atom": 81, "magnetic_order": "ferrimagnetic"}, "notes_on_the_results": {"notes": ["Within 1.5 eV of the Fermi level the density of states, per eV and atom and averaged over about 0.1 eV, is highest (0.93) at −1.10 eV. It stays above half of that from −1.38 to −0.43 eV. Within 1.5 eV of the Fermi level it is lowest (0.12) at +1.35 eV.", "The remaining notes are on the crystal's structure and ground state.", "In its magnetic order, a distortion strains the crystal by up to 0.3% and shifts atoms by up to 0.03 Å, which is averaged out in the structure that is given.", "The ground state leaves out spin–orbit coupling, which is strong on Ru, and can change or remove the moments, and with them the order and any gap."]}, "run_times": {"this_property": ["Our DFT code, r²SCAN single point with density of states, 2 runs (22 atoms, 7×7×7 k-mesh, 13×13×13 k-mesh for the density of states, spin-polarised): 3.1 to 3.2 min each on 16 vCPUs (AMD EPYC).", "Of these, the runs added for the analysis of the shells (methods run: r²SCAN) used 50 vCPU-minutes.", "Of these, the runs added for the analysis of the Fermi level (methods run: r²SCAN) used 51 vCPU-minutes.", "A calculation may also rest on runs that weren't added for it."]}}